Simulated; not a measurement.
{"property": "how strain changes a hop's barrier", "host": "hexagonal La2O3", "formula": "La2O3", "defect": "an interstitial Zr", "symbol": "Zr_i", "method": "Plane-wave PAW DFT, in a supercell of 120 sites with one k-point away from Γ, Gaussian smearing of 0.01 eV and no symmetry, at 0 K and without vibrations, dispersion or spin–orbit coupling. The starts are the lowest form and the highest saddle of the lowest path for long-range travel that a search with elastic bands had found in r²SCAN, without strain and with an older build. r²SCAN relaxed the atoms to 0.005 eV/Å without strain, and to 0.01 at each strain of the series. The saddle, to twice those forces, came from a minimum-mode search that tested its curvature and order once but not its ends, and was mostly followed by relaxations across that mode and our own Newton steps along it. HSE06 and PBEsol each moved the atoms again, without strain. Each method has its own lattice and elastic constants, and its cutoff's middle is 570 eV in r²SCAN, 510 eV in HSE06 and 510 eV in PBEsol. Each relaxed cell was searched for lower electronic states. A strained one starts from the unstrained structure and magnetic order, so another form may come lower under strain. Dipoles come from the stress less the perfect supercell's, averaged over the defect's own symmetry. Charged formation energies have Kumagai and Oba's correction, with r²SCAN's static permittivity and its slope in the strain. Their dipoles take the band edge's own slope, in place of the program's estimated offset. A barrier is a plain difference of energies.", "known_error": "This kind missed its check against measurements. The main methods missed five measured migration volumes, all small, by 93% of their mean size on average. Only one was in a host with a gap, germanium, where r²SCAN has the right sign but over twice the size. No saddle's anisotropy was checked. A migration volume can depend on the supercell's size, mostly in oxides and Ge. In r²SCAN a larger supercell changed 13 of 77 migration volumes by over 10% and 0.5 Å³, with a median of 19% among those. Ten of them were among the 32 in oxides, and two among the five in Ge.", "definitions": "Strain and stress are positive in tension. The conventional cell's a lies along x and its b in the plane of x and y, and tensors are listed as xx, yy, zz, yz, xz and xy. The elastic dipole is minus the formation energy's slope in the strain, with the atoms' chemical potentials fixed. The relaxation volume is that energy's slope in the pressure, where 1 Å³ is 6.24 meV/GPa. It's the crystal's change of volume at a fixed number of sites. An atom's listed neighbours are only its nearest, and may leave out bonds that are over about a tenth longer. A charged defect's values depend on where its electrons go, and have the Fermi level tied to the valence band's top unless they name the conduction band. Where a strain splits either edge, dipoles and slopes take its mean. In this host two valleys of the valence band's top are nearly level, so its slope is a blend of theirs. The barrier is the saddle's energy over the lowest form's, which needn't lie beside it, and leaves out the defect's formation. The migration dipole is the saddle's less the mean over the lowest form's orientations, and a positive migration volume means that pressure raises the barrier. Under biaxial strain the crystal is a film on the named plane with a free face, and under uniaxial stress a bar along the named direction with free sides, both by linear elasticity. Slopes are for the printed orientation under each equivalent plane or direction. The series takes at each sign the one that lowers the energy most, as if the defect could turn, and does so for the form and the saddle separately, so it gives the easiest copy of this hop, which needn't be enough for long-range travel. The barrier's slopes hold only while a strain splits the lowest form's orientations by less than kT.", "notes": ["This charge needn't be the stable one at a given Fermi level.", "Without strain, one such path runs only within one plane, or any equivalent one, and the search found none as low that spreads further.", "The series has no value for the lowest form at a biaxial strain of +2%, since the whole supercell distorted, so the strained host may not be stable around it."], "host_crystal": {"space_group": "P-3m1", "a_b_c_Å": {"r²SCAN": [3.935, 3.935, 6.127], "HSE06": [3.919, 3.919, 6.139], "PBEsol": [3.906, 3.906, 6.041]}, "volume_per_atom_Å3": {"r²SCAN": 16.43, "HSE06": 16.33, "PBEsol": 15.97}, "bulk_modulus_GPa": {"r²SCAN": 116, "HSE06": 117, "PBEsol": 117}, "elastic_constants_in_r²SCAN_GPa": {"C11": 212, "C12": 127, "C13": 85, "C14": 31, "C24": -31, "C33": 134, "C44": 64, "C56": 31, "C66": 43}, "band_gap_eV": {"r²SCAN": 4.23, "HSE06": 5.28, "PBEsol": 3.77}, "gap_under_pressure_meV_per_GPa": {"r²SCAN": 1.8, "HSE06": 5.2, "PBEsol": 2.1}}, "lowest_form": {"charge": 4, "net_spin_μB": 0, "structure_in_r²SCAN": {"point_group_within_0.1_Å": "m", "in_words": "One Zr lies between the sites, with 6 O at 2.02 to 2.31 Å. The host's other largest moves are La by 0.74 Å, La by 0.64 Å, La by 0.59 Å and O by 0.58 Å.", "nearest_atoms_Å": ["Zr 0.00 0.00 0.00", "O 1.39 0.80 -1.22", "O 1.45 -0.89 1.18", "O -0.06 1.76 1.12", "O -0.04 -1.93 -0.94", "O -1.73 0.94 -0.94", "O -1.85 -1.05 0.91", "La 2.02 1.22 2.17", "La 1.91 -1.39 -2.21", "La -0.25 2.38 -2.16"]}, "Bader_charges_and_volumes_in_r²SCAN": "Zr +2.53 e and 10.0 Å³; the perfect host's La +2.09 e and 18.8 Å³; the perfect host's O -1.39 e and 14.8 Å³", "elastic_dipole_eV": {"r²SCAN": [12.7, 11.8, 39.3, 0.1, 0.2, 0.8], "HSE06": [14.9, 14.0, 38.7, 0.1, 0.2, 0.8], "PBEsol": [17.7, 16.4, 34.0, 0.1, 0.2, 1.1]}, "relaxation_volume_Å3": {"r²SCAN": 40.7, "HSE06": 40.2, "PBEsol": 38.4}, "relaxation_volume_with_the_Fermi_level_at_the_conduction_band_Å3": {"r²SCAN": 41.9, "HSE06": 43.5, "PBEsol": 39.8}}, "saddle": {"charge": 4, "net_spin_μB": 0, "structure_in_r²SCAN": {"point_group_within_0.1_Å": "1", "in_words": "One Zr lies between the sites, with 4 O at 1.96 to 1.99 Å and 1 La at 2.93 Å. One O has 1 Zr at 1.97 Å, 3 La at 2.43 to 2.58 Å and 1 La at 2.90 Å, and lies 0.83 Å from a site of O, which in the perfect crystal has 4 neighbours at a mean 2.39 Å. The host's other largest moves are La by 1.10 Å, O by 1.01 Å, La by 0.92 Å and O by 0.75 Å.", "nearest_atoms_Å": ["O -0.30 0.34 -0.87", "Zr 0.30 -0.34 0.87", "O 1.30 1.19 1.56", "O -0.38 -1.42 2.40", "O 1.23 -1.96 0.19", "La -2.32 1.70 -0.80", "La -0.50 -2.01 -1.59", "La 1.78 1.85 -1.05", "La -0.31 0.60 -3.76", "La -0.52 0.83 3.43"]}, "Bader_charges_and_volumes_in_r²SCAN": "Zr +2.43 e and 11.5 Å³; O -1.34 e and 13.0 Å³", "elastic_dipole_eV": {"r²SCAN": [18.3, 16.9, 42.8, 4.3, -0.7, 1.3], "HSE06": [21.5, 20.4, 41.1, 4.5, -0.6, 1.3], "PBEsol": [22.0, 21.1, 38.6, 4.3, -0.8, 1.5]}, "relaxation_volume_Å3": {"r²SCAN": 46.5, "HSE06": 45.6, "PBEsol": 44.7}, "relaxation_volume_with_the_Fermi_level_at_the_conduction_band_Å3": {"r²SCAN": 47.7, "HSE06": 48.9, "PBEsol": 46.1}}, "hop": {"largest_moves_between_its_ends": "Zr by (-1.8, 0.1, 0.0) Å, O by (0.4, 0.8, 0.3) Å and O by (0.4, -0.8, -0.3) Å", "barrier_eV": {"r²SCAN": 1.25, "HSE06": 1.28, "PBEsol": 1.23}, "migration_dipole_eV": {"r²SCAN": [6.0, 4.7, 3.5, 4.3, -0.7, 1.3], "HSE06": [7.1, 5.9, 2.4, 4.5, -0.6, 1.3], "PBEsol": [5.0, 4.1, 4.6, 4.3, -0.8, 1.5]}, "migration_volume_Å3": {"r²SCAN": 5.8, "HSE06": 5.4, "PBEsol": 6.3}, "slopes_of_the_barrier": {"meV_per_%_of_biaxial_strain": {"(0 0 1)": {"r²SCAN": -62, "HSE06": -101, "PBEsol": -31}}, "meV_per_%_of_strain_under_uniaxial_stress": {"[1 0 0]": {"r²SCAN": 12, "HSE06": 15, "PBEsol": 18}, "[1 1 0]": {"r²SCAN": -47, "HSE06": -57, "PBEsol": -45}, "[0 1 0]": {"r²SCAN": 0, "HSE06": -10, "PBEsol": 8}}}, "classical_rates_with_an_assumed_prefactor_of_1e13_per_s": {"at_400_°C": {"log10_of_hops_per_s": {"r²SCAN": 3.6, "HSE06": 3.4, "PBEsol": 3.8}, "factor_at_1_GPa_of_pressure": {"r²SCAN": 0.54, "HSE06": 0.56, "PBEsol": 0.51}, "range_of_the_methods_in_decades": 0.3}}}, "agreement_of_the_methods": "Each of the defect's volumes and slopes has 3 methods. Of the 9 that aren't close to zero, they differ on the sign of 1 (the uniaxial slope for the barrier on [0 1 0]), and their range is a median 14% of the largest size.", "series_in_r²SCAN": {"hydrostatic_pressure": {"volume_change_%": [-1.5, 0.0, 1.5], "pressure_GPa": [1.79, 0.0, -1.68], "lowest_form": {"mean_distance_from_Zr_to_its_5_nearest_O_Å": [2.099, 2.1, 2.102]}, "saddle": {"mean_distance_from_Zr_to_its_4_nearest_O_Å": [1.978, 1.978, 1.98]}, "barrier_eV": [1.323, 1.254, 1.196]}, "biaxial_strain_on_(0 0 1)": {"strain_%": [-2.0, -1.0, 0.0, 1.0, 2.0], "stress_GPa": [-5.02, -2.41, 0.0, 2.2, 4.2], "volume_change_per_unit_strain": 0.73, "lowest_form": {"mean_distance_from_Zr_to_its_5_nearest_O_Å": [2.1, 2.103, 2.1, 2.103, null]}, "saddle": {"mean_distance_from_Zr_to_its_4_nearest_O_Å": [1.976, 1.976, 1.978, 1.981, 1.983]}, "barrier_eV": [1.435, 1.33, 1.254, 1.207, null]}, "uniaxial_stress_along_[1 0 0]_unless_another_is_named": {"strain_%": [-1.0, 0.0, 1.0], "stress_GPa": [-0.89, 0.0, 0.87], "volume_change_per_unit_strain": 0.14, "lowest_form": {"direction": ["[0 1 0]", null, "[1 0 0]"], "mean_distance_from_Zr_to_its_5_nearest_O_Å": [2.089, 2.1, 2.094]}, "saddle": {"direction": ["[1 0 0]", null, "[1 1 0]"], "mean_distance_from_Zr_to_its_4_nearest_O_Å": [1.978, 1.978, 1.979]}, "barrier_eV": [1.255, 1.254, 1.207]}}, "run_times": ["r²SCAN relaxation and search for lower states of the perfect supercell, in the DFT code (120 atoms): 177 s on 8 vCPUs (AMD EPYC).", "r²SCAN relaxation and search for lower states, in the DFT code (121 atoms): 268 s on 8 vCPUs (AMD EPYC).", "r²SCAN relaxations and searches for lower states under strain of the perfect supercell, in the DFT code, 5 runs (120 atoms): 315 to 698 s each on 8 vCPUs (AMD EPYC).", "r²SCAN relaxations and searches for lower states under strain, in the DFT code (121 atoms): 4,810 s on 8 vCPUs (Intel Xeon).", "r²SCAN saddle search and search for lower states, in the DFT code (121 atoms): 816 s on 8 vCPUs (AMD EPYC).", "r²SCAN saddle searches and searches for lower states under strain, in the DFT code (121 atoms): 6,095 s on 8 vCPUs (Intel Xeon).", "HSE06 relaxation and search for lower states of the perfect supercell, in the DFT code (120 atoms): 48 s on one H200.", "HSE06 relaxation and search for lower states, in the DFT code (121 atoms): 1,528 s on 16 vCPUs (Intel Xeon).", "HSE06 saddle search and search for lower states, in the DFT code (121 atoms): 665 s on 16 vCPUs (AMD EPYC).", "PBEsol relaxation and search for lower states of the perfect supercell, in the DFT code (120 atoms): 154 s on 8 vCPUs (AMD EPYC).", "PBEsol relaxation and search for lower states, in the DFT code (121 atoms): 344 s on 8 vCPUs (Intel Xeon).", "PBEsol saddle search and search for lower states, in the DFT code (121 atoms): 984 s on 8 vCPUs (Intel Xeon)."]}